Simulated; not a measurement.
{"formula": "SrBiPaO2", "space_group": "I4mm", "property": "spin–orbit splittings at the band edges", "method": {"name": "r²SCAN with spin–orbit coupling", "program": "dft", "known_error": "In our tests on 11 semiconductors with no atom heavier than tellurium, r²SCAN's split-off energies were typically 5% under the measured ones (in Carrier and Wei, arXiv:cond-mat/0403409), while its gaps are usually too narrow, and its spin splittings have had only one test against measurement (Sakano et al., arXiv:1205.3005)."}, "notes": ["The bands, and so the gap, were made self-consistent with spin–orbit coupling, with no atom moved.", "The remaining notes are on the crystal's structure and ground state.", "Few compounds of Pa have been made, so a missing competing phase is likelier than usual.", "Where empty 5f levels set the gap, that in r²SCAN can be far narrower than a hybrid functional's, and we haven't tested it against measurement.", "With spin–orbit coupling a gap in r²SCAN is usually too narrow, so it needn't be nearer the real one than the gap without."], "structure": {"cell": {"a": 3.977, "c": 13.321}, "sites": [["Sr", "2a", 0, 0, 0], ["Bi", "2a", 0, 0, 0.3365], ["Pa", "2a", 0, 0, 0.6889], ["O", "4b", 0, 0.5, 0.1152]], "relaxed_in": "r²SCAN", "starting_structure": "a calculated one from the Alexandria database"}, "values": {"r²SCAN_gap_without_the_coupling_eV": 0.24, "r²SCAN_gap_with_the_coupling_eV": 0.0}, "ground_state": {"method": "r²SCAN", "program": "dft", "energy_above_hull_meV_per_atom": 0, "magnetic_order": "none"}, "notes_on_the_results": {"notes": ["With the coupling any gap is under 0.05 eV in this functional, so there are no band edges to tell of.", "HSE06 with the coupling keeps a gap, of 0.17 eV.", "The remaining notes are on the crystal's structure and ground state.", "Spin–orbit coupling takes the ground state's density of states at the Fermi level from 0.00 to 0.52 per eV per atom."]}, "run_times": {"this_property": ["r²SCAN+SOC single point with band energies (5 atoms, 147 k-points, with a search for the band edges over many further k-points): 21 s on 16 vCPUs (Intel Xeon)."]}}